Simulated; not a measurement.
{"formula": "InGaMoO6", "space_group": "P4_2nm", "property": "spin–orbit splittings at the band edges", "method": {"name": "r²SCAN with spin–orbit coupling", "program": "dft", "known_error": "In our tests on 11 semiconductors with no atom heavier than tellurium, r²SCAN's split-off energies were typically 5% under the measured ones (in Carrier and Wei, arXiv:cond-mat/0403409), while its gaps are usually too narrow, and its spin splittings have had only one test against measurement (Sakano et al., arXiv:1205.3005)."}, "notes": ["The bands, and so the gap, were made self-consistent with spin–orbit coupling, with no atom moved.", "The remaining notes are on the crystal's structure and ground state.", "The gap in r²SCAN is typically 20 to 30% too narrow, by our tests."], "values": {"r²SCAN_gap_without_the_coupling_eV": 1.43, "r²SCAN_gap_with_the_coupling_eV": 1.43, "valence_top_at": "Γ", "conduction_bottom_at": "Γ", "valence_spin_splitting_meV": 0, "valence_spin_splitting_coefficient_α_eV_Å": "under 0.05", "conduction_spin_splitting_meV": 0, "conduction_spin_splitting_coefficient_α_eV_Å": "under 0.05"}, "structure": {"cell": {"a": 4.695, "c": 9.202}, "sites": [["In", "2a", 0, 0, 0], ["Ga", "2a", 0, 0, 0.3291], ["Mo", "2a", 0, 0, 0.6673], ["O", "4c", 0.1814, 0.1814, 0.4991], ["O", "4c", 0.204, 0.204, 0.8079], ["O", "4c", 0.2099, 0.2099, 0.1751]], "relaxed_in": "r²SCAN", "starting_structure": "a calculated one from the Alexandria database"}, "ground_state": {"method": "r²SCAN", "program": "dft", "energy_above_hull_meV_per_atom": 91, "magnetic_order": "none"}, "notes_on_the_results": {"notes": ["Without the coupling, neither edge is a threefold level that lies clear of the other bands, so no split-off energy is given.", "Spins at the valence edge: the band's two branches lie within 1 meV of each other. Near Γ they have no splitting that is linear in k, or one with a coefficient under 0.05 eV Å.", "Spins at the conduction edge: the band's two branches lie within 1 meV of each other. Near Γ they have no splitting that is linear in k, or one with a coefficient under 0.05 eV Å. The fit gives about 0.009, which is too small to be resolved here."]}, "run_times": {"this_property": ["r²SCAN+SOC single point with band energies (18 atoms, 75 k-points, with a search for the band edges over many further k-points): 37 s on 16 vCPUs (AMD EPYC)."]}}